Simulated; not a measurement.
{"formula": "Ca2MgCu3Ga4", "space_group": "P-4m2", "property": "Bader charges", "method": {"name": "r²SCAN, with Bader's analysis of the density", "program": "our DFT code", "known_error": "In our tests on over 100 crystals, our DFT code's and VASP's mean charges of an element differed by 0.01 e in the median, and by about 0.3 e at most, in perchlorates, where our DFT code's match a calculation with all the electrons."}, "notes": ["Sites are numbered by element in the order of the structure's list, and are given only where an element's atoms differ by 0.05 e or more.", "A Bader charge is not an oxidation state: in a salt it's usually smaller, and in an alloy it also counts how the atoms share the space.", "Our own script averages the atoms' charges, and gives any maximum of the density on a bond between two like atoms of a non-metal or metalloid to those atoms.", "Electrons between the atoms, as in an electride, count as an atom's unless the density has a maximum there."], "values": {"mean_charges_e": {"Ca": 1.39, "Mg": 1.48, "Cu": -0.67, "Ga": -0.56}, "charges_of_unlike_sites_e": {"Cu1": -0.71, "Cu2": -0.65, "Ga1": -0.1, "Ga2": -0.09, "Ga3": -1.03}, "mean_basin_volumes_Å3": {"Ca": 14.1, "Mg": 6.9, "Cu": 19.5, "Ga": 22.7}}, "structure": {"cell": {"a": 4.114, "c": 10.889}, "sites": [["Ca", "2g", 0, 0.5, 0.264], ["Mg", "1a", 0, 0, 0], ["Cu", "1b", 0.5, 0.5, 0], ["Cu", "2g", 0, 0.5, 0.6264], ["Ga", "1c", 0.5, 0.5, 0.5], ["Ga", "1d", 0, 0, 0.5], ["Ga", "2g", 0, 0.5, 0.8477]], "relaxed_in": "r²SCAN", "starting_structure": "a calculated one from the Alexandria database"}, "ground_state": {"method": "r²SCAN", "program": "our DFT code", "energy_above_hull_meV_per_atom": 83, "magnetic_order": "none"}, "run_times": {"this_property": ["Our DFT code, r²SCAN single point with Bader charges (10 atoms, 486 k-points): 31 s on 4 vCPUs (AMD EPYC)."]}}